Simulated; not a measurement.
{"formula": "C28H20Cl6FeN4", "space_group": "P-1", "property": "relaxed structure and formation energy", "method": {"name": "r²SCAN+rVV10", "program": "dft", "known_error": "On molecular and organic crystals with hydrogen in our tests, none with a Hubbard U, it put 14 formation energies 0.1 eV per atom below their measured enthalpies, and made volumes 5% too small, on average. Its competing phases and elements may have used any of our builds. Put on one zero, their energies agreed within 0.13 meV per atom in nine of ten, but about one magnetic run in fifty ended in another state."}, "notes": ["The hull is built from a list of measured and predicted phases of these elements, in the same method. Most of those were relaxed by a learned potential and then loosely by DFT, which in a few left the potential's cell as it was.", "In our tests the cohesive energies of 22 transition metals missed by 0.4 eV per atom on average, and a compound carries its elements' errors in proportion.", "The formation energy leaves out zero-point energy, which matters with so much hydrogen.", "The cohesive energy is relative to free atoms, and not to free molecules.", "An organic compound can lie far above the hull and still keep, since its bonds change only over high barriers.", "The groups are judged by their atoms' distances, and leave out bonds to metals.", "A label such as N1 counts that element's sites, in the structure's order.", "The formation energy is relative to N₂ molecules, H₂ molecules, ferromagnetic bcc Fe, graphite and Cl₂ molecules.", "Our list of phases has no other structure of this formula, so none was compared."], "caution": "Some of these results are doubtful; see the notes after them.", "structure": {"cell": {"a": 6.2, "b": 8.179, "c": 13.133, "alpha": 83.07, "beta": 85.06, "gamma": 89.95}, "sites": [["N", "2i", 0.0706, 0.6213, 0.8436], ["N", "2i", 0.1464, 0.4919, 0.6997], ["H", "2i", 0.0258, 0.9315, 0.2125], ["H", "2i", 0.1776, 0.7009, 0.4423], ["H", "2i", 0.2052, 0.3738, 0.5718], ["H", "2i", 0.2492, 0.2464, 0.8775], ["H", "2i", 0.3242, 0.7461, 0.719], ["H", "2i", 0.3446, 0.8257, 0.9184], ["H", "2i", 0.3988, 0.3341, 0.0136], ["H", "2i", 0.3951, 0.9761, 0.0881], ["H", "2i", 0.4641, 0.611, 0.3129], ["H", "2i", 0.4535, 0.5273, 0.8489], ["Fe", "1a", 0, 0, 0], ["C", "2i", 0.0055, 0.4616, 0.229], ["C", "2i", 0.0199, 0.7525, 0.9956], ["C", "2i", 0.0596, 0.8826, 0.1401], ["C", "2i", 0.0683, 0.3353, 0.082], ["C", "2i", 0.0799, 0.4094, 0.6279], ["C", "2i", 0.0867, 0.2104, 0.9084], ["C", "2i", 0.1372, 0.6328, 0.3807], ["C", "2i", 0.2294, 0.4986, 0.2309], ["C", "2i", 0.231, 0.8263, 0.9853], ["C", "2i", 0.2557, 0.9054, 0.0743], ["C", "2i", 0.293, 0.3711, 0.0764], ["C", "2i", 0.2931, 0.5852, 0.3098], ["C", "2i", 0.3549, 0.8491, 0.6588], ["C", "2i", 0.3738, 0.4494, 0.1514], ["Cl", "2i", 0.1024, 0.9092, 0.613], ["Cl", "2i", 0.4674, 0.2165, 0.4407], ["Cl", "2i", 0.475, 0.0128, 0.7122]], "relaxed_in": "r²SCAN+rVV10", "before_relaxation": {"source": "a measured one from the Crystallography Open Database", "space_group": "P-1", "cell": {"a": 6.254, "b": 8.277, "c": 13.294, "alpha": 83.97, "beta": 85.47, "gamma": 89.83}, "sites": [["N", "2i", 0.072, 0.6203, 0.8444], ["N", "2i", 0.1467, 0.4905, 0.7014], ["H", "2i", 0.04, 0.924, 0.202], ["H", "2i", 0.167, 0.689, 0.428], ["H", "2i", 0.19, 0.375, 0.5829], ["H", "2i", 0.22, 0.244, 0.8845], ["H", "2i", 0.326, 0.759, 0.712], ["H", "2i", 0.336, 0.831, 0.9263], ["H", "2i", 0.379, 0.338, 0.0228], ["H", "2i", 0.379, 0.967, 0.0874], ["H", "2i", 0.428, 0.605, 0.308], ["H", "2i", 0.482, 0.532, 0.8532], ["Fe", "1a", 0, 0, 0], ["C", "2i", 0.0052, 0.4634, 0.228], ["C", "2i", 0.0222, 0.7538, 0.9944], ["C", "2i", 0.062, 0.8825, 0.1381], ["C", "2i", 0.066, 0.3359, 0.0825], ["C", "2i", 0.0792, 0.4079, 0.6299], ["C", "2i", 0.0822, 0.209, 0.9106], ["C", "2i", 0.1358, 0.634, 0.3787], ["C", "2i", 0.2259, 0.5007, 0.23], ["C", "2i", 0.2309, 0.8261, 0.9852], ["C", "2i", 0.2552, 0.905, 0.0739], ["C", "2i", 0.2888, 0.3716, 0.0775], ["C", "2i", 0.289, 0.5871, 0.3089], ["C", "2i", 0.3556, 0.8465, 0.6589], ["C", "2i", 0.3685, 0.4506, 0.151], ["Cl", "2i", 0.1076, 0.9081, 0.6133], ["Cl", "2i", 0.4704, 0.2179, 0.4395], ["Cl", "2i", 0.4748, 0.0073, 0.7122]]}}, "values": {"formation_energy_eV_per_atom": -0.022, "energy_above_hull_meV_per_atom": 345, "cohesive_energy_eV_per_atom": 5.01, "band_gap_eV": 1.94, "gap_is_direct": false, "least_direct_gap_eV": 1.96, "density_g_per_cm3": 1.72, "volume_Å3_per_atom": 11.16, "magnetic_order": "none", "covalent_groups_of_non_metals_per_formula_unit": {"C13H9N2": 2, "CHCl3": 2}, "dimensions_of_bonding": 0, "is_polar": false, "nearest_neighbours_Å": {"H–C": 1.08, "N–C": 1.32, "C–C": 1.37, "C–Cl": 1.77, "Fe–C": 2.02}, "neighbours": {"N1 and N2": "2 C at 1.32 to 1.36 Å (118 to 119° apart)", "H1, H2, H3, H4, H5, H6, H7, H8, H9 and H10": "1 C at 1.08 to 1.09 Å", "Fe": "10 C (2 at 2.02, 4 at 2.03 and 4 at 2.04 Å)", "C1": "2 N at 1.35 and 1.36 Å and 1 C at 1.42 Å", "C2": "3 C (1 at 1.43, 1 at 1.44 and 1 at 1.46 Å) and 1 Fe at 2.04 Å", "C3, C6, C9 and C10": "1 H at 1.08 Å, 2 C at 1.42 to 1.44 Å (C–C–C 108°) and 1 Fe at 2.02 to 2.04 Å", "C4": "1 N at 1.33 Å and 2 C at 1.42 and 1.46 Å", "C5": "1 H at 1.09 Å, 1 N at 1.32 Å and 1 C at 1.41 Å (N–C–C 125°)", "C7, C11, C12 and C14": "1 H at 1.08 to 1.09 Å and 2 C at 1.37 to 1.42 Å (C–C–C 118 to 120°)", "C8": "3 C (2 at 1.41 and 1 at 1.42 Å)", "C13": "1 H at 1.09 Å and 3 Cl (2 at 1.77 and 1 at 1.78 Å)", "Cl1, Cl2 and Cl3": "1 C at 1.77 to 1.78 Å"}, "lowest_mixture_of_other_formulas": [{"formula": "C", "share_of_atoms": 0.458}, {"formula": "NH4Cl", "space_group": "P-43m", "share_of_atoms": 0.407, "formation_energy_eV_per_atom": -0.706, "structure_is_from": "the Materials Project"}, {"formula": "CH4", "space_group": "I-43m", "share_of_atoms": 0.085, "formation_energy_eV_per_atom": -0.258, "structure_is_from": "the Materials Project"}, {"formula": "FeCl2", "space_group": "R-3m", "share_of_atoms": 0.051, "formation_energy_eV_per_atom": -1.148, "structure_is_from": "the Materials Project"}], "energy_above_that_mixture_meV_per_atom": 345}, "measured": ["Measured at 100 K: a = 6.254 Å, b = 8.277 Å, c = 13.294 Å, α = 83.97°, β = 85.47° and γ = 89.83° (Sadhukhan et al., Organometallics, 2006; COD 4075364). The relaxed volume is 3.5% smaller. In the measured cell, the relaxed fractional coordinates put every atom but H within 0.05 Å of its measured place, and every H within 0.25 Å. A measured place of H is often rough, above all where it was found with X-rays, which hardly see H and put it too near the atom that it is bonded to."], "notes_on_the_results": {"notes": ["DFT reaches this structure both by itself and after a learned potential has taken the relaxation's first steps. No distortion of lower symmetry was looked for, except any that an order of spins or orbitals brings, so the crystal may be unstable against one.", "The strongest bonds, judged by their lengths, form separate FeC₂₆N₄H₁₈ and CHCl₃ groups, and the shortest contact between those is H–H at 2.24 Å. That joins two of one kind of part, and not parts of different kinds. Between atoms other than H it is C–C at 3.13 Å.", "No moments survive from a start with parallel spins.", "The band gap is indirect, from the zone-boundary point k = (0, 0, 0.5) to a point near k = (0.13, 0.23, −0.2). At their nearest, the two edges' k-points lie 0.25 Å⁻¹ apart. The least direct gap lies at a point near k = (0.12, 0.15, −0.14). Here k is in the reciprocal axes of the conventional cell.", "In our tests on crystals of molecules, so narrow a gap in r²SCAN+rVV10 was typically 40 to 50% narrower than HSE06's."]}, "run_times": {"relaxation_and_ground_state": ["The learned potential PET-OMat, first guess at the structure, which DFT may not use (59 atoms): 26 s on 4 vCPUs (Intel Xeon).", "r²SCAN+rVV10 single point, 2 runs (59 atoms, spin-polarised): 15 s (12 k-points) and 26 s (18 k-points) on 16 vCPUs.", "r²SCAN+rVV10 relaxation, 4 runs (59 atoms): from 10 s (18 k-points, 2 steps) to 61 s (12 k-points, 14 steps) on 16 vCPUs, summing to 2.2 min.", "r²SCAN+rVV10 single point with band energies, 3 runs (59 atoms, 18 k-points): from 29 s (bands at 15 k-points) to 45 s (bands at 81 k-points) on 16 vCPUs (Intel Xeon), summing to 1.9 min.", "Together these used 78 vCPU-minutes."]}}